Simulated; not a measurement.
{"formula": "RuIn3", "space_group": "P4_2/mnm", "property": "sound speeds, the Debye temperature, and rough estimates of the thermal conductivity", "method": {"name": "Christoffel's equation for sound, starting from the crystal as relaxed in rev-vdW-DF2", "program": "VASP 6.6.1", "run_in": "rev-vdW-DF2", "by_quantity": ["Debye temperature, longitudinal speed of sound, transverse speed of sound: rev-vdW-DF2, from the elastic constants"], "in_general": "The elastic constants, from strained cells in the ground state's own method, give the speeds and the Debye temperature. Cahill's model gives the conductivity of a glass, and Slack's formula a rough one for the crystal, with no scattering calculated and the anharmonicity guessed from Poisson's ratio. In our test on 51 measured crystals, with r²SCAN's elastic constants, Slack's was typically off by a factor of 2.6, either way. The ground state's own program gives the stresses. Our own scripts fit the elastic constants to them, and apply the published formulas."}, "values": {"longitudinal_sound_speed_of_a_polycrystal_in_km/s": 4.35, "shear_sound_speed_of_a_polycrystal_in_km/s": 2.47, "Debye_mean_of_the_sound_speeds_in_km/s": 2.72, "highest_sound_speed_in_any_direction_in_km/s": 4.57, "lowest_sound_speed_in_any_direction_in_km/s": 2.0, "acoustic_impedance_of_a_polycrystal_in_MRayl": 35.5, "Debye_temperature_from_the_elastic_constants_in_K": 287, "least_lattice_thermal_conductivity_at_300_K_by_Cahill's_model_in_W/(m_K)": 0.61, "lattice_thermal_conductivity_at_300_K_by_Slack's_formula_in_W/(m_K)": 5.1}, "structure": {"cell": {"a": 7.041, "c": 7.302}, "sites": [["Ru", "4f", 0.1545, 0.1545, 0], ["In", "4c", 0, 0.5, 0], ["In", "8j", 0.3442, 0.3442, 0.2623]], "relaxed_in": "rev-vdW-DF2", "starting_structure": "a calculated one from the Materials Project"}, "notes_on_the_results": {"notes": ["Sound, from the elastic constants by VASP's rev-vdW-DF2: in a polycrystal 4.35 km/s lengthwise and 2.47 in shear, from a bulk modulus of 88.1 GPa, a shear modulus of 49.7 GPa and a density of 8.17 g/cm³. Its acoustic impedance is 35.5 MRayl.", "The three waves' speeds in km/s are 4.33, 2.76 and 2.68 along a; 3.71, 2.76 and 2.76 along c. Over all directions they range from 2.00 to 4.57.", "Debye temperature: 287 K, from a mean speed of 2.72 km/s, which is over the single crystal's directions and weights the slowest waves most.", "Cahill's model gives 0.61 W/(m K) at 300 K for the conductivity that its lattice would have as a glass, which is roughly the least that it could have.", "Slack's formula gives 5.1 W/(m K) at 300 K, for 16 atoms in the primitive cell and a Grüneisen parameter of 1.56, which is only guessed from Poisson's ratio, 0.26. No scattering of phonons was calculated."]}, "run_times": {"this_calculation": ["The learned potential PET-OMat, finite-difference Hessian to precondition DFT's relaxation, 4 runs (16 atoms): 6 s each on 4 vCPUs (AMD EPYC), summing to 24 s.", "VASP, rev-vdW-DF2 relaxation in a fixed cell for the elastic constants, 4 runs (16 atoms, 8×8×8 k-mesh): from 21 min (3 steps) to 70 min (5 steps) on 32 vCPUs, summing to 3.0 h.", "Together these used 97 vCPU-hours."]}}